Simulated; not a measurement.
{"formula": "CrRu6Ga5", "space_group": "Cmmm", "property": "magnetic ground state among collinear orders", "method": {"name": "r²SCAN", "program": "dft", "known_error": "On metals of V to Ni other than oxides and halides in our tests, it told rightly whether a magnet has a net moment or is an antiferromagnet in 82 of 96, made strong magnets' net moments 14% too large on average, and gave moments to 13 of 22 that have no magnetic order. Its competing phases and elements may have used any of our builds. Put on one zero, their energies agreed within 0.13 meV per atom in nine of ten, but about one magnetic run in fifty ended in another state."}, "notes": ["The moments are spins alone, and a site's is that within a sphere whose radius is about 0.4 of its atom's shortest bond.", "A label such as Ru1 counts that element's sites, in the structure's order.", "The polarisation is averaged over about 0.1 eV.", "Moments that are too large can reverse the polarisation's sign, as they do in iron.", "In our tests r²SCAN made most magnetic metals' net moments too large, a few by over half. A weak moment can be several times too large, and even a large one may not be real."], "caution": "Some of these results are doubtful; see the notes after them.", "structure": {"cell": {"a": 4.24, "b": 12.698, "c": 6.004}, "sites": [["Cr", "2a", 0, 0, 0], ["Ru", "4l", 0, 0.5, 0.2548], ["Ru", "8n", 0, 0.1685, 0.2496], ["Ga", "2d", 0, 0, 0.5], ["Ga", "4i", 0, 0.3384, 0], ["Ga", "4j", 0, 0.3345, 0.5]], "relaxed_in": "r²SCAN", "starting_structure": "a calculated one from the Alexandria database"}, "values": {"magnetic_order": "ferromagnetic", "kind_of_order_is_decided_in_this_method": true, "net_moment_μB_per_formula_unit": 1.09, "magnetisation_T": 0.079, "site_moments_μB": {"Cr": 2.51, "Ru1": -0.25, "Ru2": -0.26}, "spin_polarisation_at_fermi_level_percent": 31, "list_of_orders": [{"order": "parallel spins", "energy_meV_per_magnetic_atom": 0}, {"order": "spins opposed in none of the Cr–Cr pairs at 4.24 Å, half at 6.00 Å and none at 6.69 Å", "energy_meV_per_magnetic_atom": 9.6}, {"order": "spins opposed in none of the Cr–Cr pairs at 4.24 Å, none at 6.00 Å and all at 6.69 Å", "energy_meV_per_magnetic_atom": 11.9}, {"order": "spins opposed in all of the Cr–Cr pairs at 4.24 Å, none at 6.00 Å and half at 6.69 Å", "energy_meV_per_magnetic_atom": 14.6}]}, "ground_state": {"method": "r²SCAN", "program": "dft", "energy_above_hull_meV_per_atom": 0}, "notes_on_the_results": {"notes": ["By their coarse meshes of k-points, the list's energies can be several meV off.", "The opposed moments on Ru are too small to count in the order's name, and over 0.5 μB they would make it ferrimagnetic.", "This is the lowest state found from eight collinear starts. The list's distances and energies, per Cr, are from rougher runs with fewer k-points, on the structure relaxed from parallel spins. With the two compared states relaxed and with the full k-points, the best other state of short period (spins opposed in none of the pairs at 4.24 Å, none at 6.00 Å and all at 6.69 Å) lies 12.7 meV per Cr higher. An order that turns over less often, as with two layers up and two down, or unevenly, as with one spin in four, lies closer to parallel spins, at +10.1 meV per Cr with the full k-points, but isn't counted as the best other state. The list leaves out further states, from +20 up."]}}